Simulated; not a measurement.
{"formula": "CaSnO2S", "space_group": "P4mm", "property": "surface energy and band edges", "of": {"face": "(1 0 0)", "termination": "half a plane of SnOS, with CaO at 1.92 Å beneath it as cut"}, "method": {"name": "r²SCAN on a slab, with HSE06 for the band edges that are marked so", "program": "dft", "known_error": "In our tests on ten faces, ionisation energies were on average 0.4 eV off in HSE06 and 0.8 in r²SCAN, and up to 1.1 and 1.7 too low (MgO), and seven faces' affinities 0.3 and 0.4 eV off on average, and up to 0.9 and 1.2; the surface energy is untested."}, "notes": ["The band edges are the crystal's own, and leave out the face's states in the gap.", "The cut leaves half of one plane on each side, and a face that ends in a whole plane can have very different values.", "The cut breaks 9.0 Ca–S (3.00 Å), 4.5 Ca–O (2.38 Å) and 4.5 Sn–O (2.06 Å) bonds per nm², for the two new faces together.", "The slab is bare and stoichiometric. A learned potential (PET-OMat) chose its cut and starting positions, from which r²SCAN relaxed it, with its middle held. A reconstruction may have been missed.", "The values leave out spin–orbit coupling.", "The remaining notes are on the crystal's structure and ground state.", "The gap in r²SCAN is typically 20 to 30% too narrow, by our tests."], "caution": "Some of these results are doubtful; see the notes after them.", "values": {"surface_energy_J_per_m2": 1.05, "ionisation_energy_eV": 6.19, "electron_affinity_eV": 5.0, "ionisation_energy_hse06_eV": 6.58, "electron_affinity_hse06_eV": 4.77, "gap_at_face_eV": 0.67, "filled_surface_states_above_valence_top_eV": 0.52, "tensile_surface_stress_averaged_over_directions_N_per_m": 0.7, "outer_atoms_move_out_from_slab_middle_A": {"Sn": -0.27, "O": -0.04, "S": 0.16}}, "structure": {"cell": {"a": 3.842, "c": 5.791}, "sites": [["Ca", "1a", 0, 0, 0], ["Sn", "1b", 0.5, 0.5, 0.3708], ["O", "2c", 0.5, 0, 0.2438], ["S", "1b", 0.5, 0.5, 0.7784]], "relaxed_in": "r²SCAN", "starting_structure": "a calculated one from the Open Quantum Materials Database", "slab": {"atoms": 60, "thickness_A": 23.1, "surface_cell": {"a": 3.84, "b": 11.58, "gamma": 90.0}}}, "ground_state": {"method": "r²SCAN", "program": "dft", "energy_above_hull_meV_per_atom": 22, "magnetic_order": "none"}, "notes_on_the_results": {"notes": ["Those differ slightly, which adds to the error of any difference between the runs, and can by itself fail a check.", "Another cut of this face gives 1.02 J/m², as the mean of its two sides."]}, "run_times": {"this_property": ["The learned potential PET-OMat, first guess at the structure, which DFT may not use (5 atoms): 11 s on 4 vCPUs (AMD EPYC).", "The learned potential PET-OMat, screening and relaxations of candidate slabs, 5 runs (at most 128 atoms): from 44 s (1 face) to 3.9 min (12 faces) on 16 vCPUs, summing to 7.8 min.", "r²SCAN single point, 17 runs: from 9 s (10 atoms, 1,200 k-points) to 2.0 min (45 atoms, 75 k-points, cell with vacuum) on 16 vCPUs, summing to 13 min.", "r²SCAN single point, 13 runs: from 8 s (10 atoms, 80 k-points) to 2.1 min (40 atoms, 16 k-points, cell with vacuum) on 4 vCPUs (Intel Xeon), summing to 8.3 min.", "r²SCAN relaxation in a fixed cell, 6 runs (cell with vacuum): from 14 s (20 atoms, 15 k-points, 6 steps) to 67 s (60 atoms, 12 k-points, 7 steps) on 16 vCPUs, summing to 3.4 min.", "r²SCAN single point with band energies, 3 runs (cell with vacuum): from 35 s (30 atoms, 40 k-points, bands at 33 k-points) to 3.4 min (80 atoms, 8 k-points, bands at 18 k-points) on 16 vCPUs, summing to 4.9 min.", "r²SCAN single point with band energies, 2 runs (5 atoms, bands at 1 k-point): 10 s (108 k-points) and 12 s (245 k-points) on 4 vCPUs (Intel Xeon).", "HSE06 single point with band energies (5 atoms, 245 k-points, bands at 3 k-points): 10 s on 16 vCPUs (AMD EPYC).", "HSE06 single point, 3 runs (cell with vacuum): from 54 s (20 atoms, 15 k-points) to 5.2 min (60 atoms, 6 k-points) on 16 vCPUs (Intel Xeon), summing to 8.7 min.", "r²SCAN single point (40 atoms, 16 k-points, cell with vacuum): 3.2 min on 4 vCPUs (Intel Xeon).", "r²SCAN single point (40 atoms, 100 k-points, cell with vacuum): 54 s on 16 vCPUs (AMD EPYC).", "Together these used 11 vCPU-hours.", "These runs were for 8 cuts of its faces together."]}}